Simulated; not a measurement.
{"formula": "Co2SiO4", "space_group": "Pnma", "property": "the elastic constants, and the bulk, shear and Young's moduli", "method": {"name": "small strains, starting from the crystal as relaxed in r²SCAN", "program": "VASP 6.6.1", "run_in": "r²SCAN", "as_run": ["VASP strained the relaxed crystal, in r²SCAN."], "in_general": "The cell is strained slightly along each independent direction, its atoms are relaxed, and the elastic constants are read from the stresses, in the ground state's own method and magnetic order. The moduli are Hill's means for a dense polycrystal at 0 K. They say how a perfect crystal gives at first, and nothing of when it yields or breaks. Our DFT code, VASP or ABINIT gives the forces and stresses, and our own scripts fit the constants to them. Outside our DFT code they also relax the atoms, and they correct VASP's stress for its cutoff."}, "notes": ["VASP strained the relaxed crystal, in r²SCAN."], "values": {"bulk_modulus_in_GPa": 152, "shear_modulus_in_GPa": 63, "Young's_modulus_in_GPa": 166}, "structure": {"cell": {"a": 10.219, "b": 5.979, "c": 4.784}, "sites": [["Co", "4a", 0, 0, 0], ["Co", "4c", 0.2249, 0.25, 0.4926], ["Si", "4c", 0.4054, 0.25, 0.9277], ["O", "4c", 0.0532, 0.25, 0.7141], ["O", "4c", 0.4078, 0.25, 0.2673], ["O", "8d", 0.164, 0.5323, 0.2804]], "relaxed_in": "r²SCAN", "starting_structure": "a measured one from the Crystallography Open Database"}, "notes_on_the_results": {"notes": ["Elastic constants in GPa (atoms relaxed under strains of about 1%, x along a and y in the plane of a and b, averaged over magnetic domains): C₁₁ = 198, C₁₂ = 104, C₁₃ = 109, C₂₂ = 231, C₂₃ = 113, C₃₃ = 308, C₄₄ = 67.3, C₅₅ = 64.5, C₆₆ = 51.1.", "A polycrystal, by Hill's mean: bulk modulus 152 GPa, shear modulus 62.9 GPa, Young's modulus 166 GPa, Poisson's ratio 0.32."]}, "run_times": {"this_calculation": ["The learned potential PET-OMat, finite-difference Hessian to precondition DFT's relaxation, 13 runs (28 atoms): 16 to 19 s each on 4 vCPUs (AMD EPYC), summing to 3.8 min.", "VASP, r²SCAN relaxation in a fixed cell for the elastic constants, 13 runs (28 atoms, 72 k-points, spin-polarised): from 41 min to 2.1 h (both of those: 3 steps) on 32 vCPUs, summing to 17 h.", "Together these used 546 vCPU-hours."]}}